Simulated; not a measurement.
{"formula": "NdFe2Ge2", "space_group": "I4/mmm", "property": "Bader charges", "method": {"name": "r²SCAN, with Bader's analysis of the density", "program": "our DFT code", "known_error": "In our tests on ten compounds of lanthanides with 4f in the core, our DFT code's charge on the lanthanide was 0.03 to 0.08 e higher than VASP's, and no other element's differed by more."}, "notes": ["A Bader charge is not an oxidation state: in a salt it's usually smaller, and in an alloy it also counts how the atoms share the space.", "Our own script averages the atoms' charges, and gives any maximum of the density on a bond between two like atoms of a non-metal or metalloid to those atoms.", "Electrons between the atoms, as in an electride, count as an atom's unless the density has a maximum there.", "The remaining notes are on the crystal's structure and ground state.", "Nd is calculated as trivalent, with its 4f electrons held in the core, so their moment and levels are left out. Its PAW file is pslibrary's, regenerated with an added f projector that was set by agreement with VASP.", "r²SCAN puts the magnetic metals Cr, Fe and Co too low in energy beside many of their compounds, so one that has been made can seem unstable, most of all where that element is among its competing phases.", "r²SCAN can give a metal moments that are too large, or that the real one lacks, and can choose the wrong order."], "structure": {"cell": {"a": 4.008, "c": 10.932}, "sites": [["Nd", "2a", 0, 0, 0], ["Fe", "4d", 0, 0.5, 0.25], ["Ge", "4e", 0, 0, 0.3822]], "relaxed_in": "r²SCAN", "starting_structure": "a calculated one from the Materials Project"}, "values": {"mean_charges_e": {"Nd": 1.5, "Fe": 0.19, "Ge": -0.94}, "mean_basin_volumes_Å3": {"Nd": 19.2, "Fe": 14.0, "Ge": 20.3}}, "ground_state": {"method": "r²SCAN", "program": "our DFT code", "energy_above_hull_meV_per_atom": 6, "magnetic_order_without_4f_moments": "ferromagnetic"}, "run_times": {"this_property": ["Our DFT code, r²SCAN single point with Bader charges (5 atoms, 1,152 k-points, spin-polarised): 52 s on 4 vCPUs (AMD EPYC)."]}}